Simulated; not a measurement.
{"formula": "Ag2SiSe3", "space_group": "P2_1/c", "property": "point defect", "of": {"defect": "Al on Si's site"}, "method": {"name": "HSE06 supercell at one k-point, with the atoms held where r²SCAN left them after a search in PBEsol, and corrected for its size", "program": "VASP 6.6.1, with our DFT code for the band gap and the permittivities, and pydefect 0.10.1 for the correction"}, "notes": ["Charges from +1 to −1 were calculated, in a supercell of 48 atoms whose images lie 9.8 Å apart. There, at one mean-value k-point, away from Γ, VASP relaxed eight defect structures with PBEsol, and then, with r²SCAN, the best at each charge that the defect held. A relaxation stops, often at its first step in the second functional, once it is predicted to gain under 4 meV more in the first or 8 meV in the second, and that gain is counted. One that runs out of steps may have up to 50 meV left. The size correction (after Kumagai and Oba) uses a static permittivity of 10.3 to 12.2 by axis.", "Only the nearest neighbours are listed, so longer bonds may be left out.", "The remaining notes are on the crystal's structure and ground state.", "r²SCAN puts Cu's and Ag's filled d levels too high, so such a compound's gap is typically 0.6 to 1.1 eV too narrow, and can close."], "caution": "Some of these results are doubtful; see the notes after them.", "structure": {"cell": {"a": 6.865, "b": 6.967, "c": 13.838, "beta": 117.86}, "sites": [["Ag", "4e", 0.013, 0.1344, 0.3654], ["Ag", "4e", 0.266, 0.5412, 0.7605], ["Si", "4e", 0.341, 0.6551, 0.4993], ["Se", "4e", 0.0387, 0.7473, 0.8476], ["Se", "4e", 0.3448, 0.1772, 0.0239], ["Se", "4e", 0.3874, 0.6964, 0.1523]], "relaxed_in": "r²SCAN", "starting_structure": "a guess, made by putting other elements into another crystal's structure, and relaxing or resizing it with learned potentials"}, "values": {"host_band_gap_eV": 1.68, "stable_charges": [0, -1], "transition_levels": [{"charges": "0/-1", "above_valence_band_eV": null, "below_conduction_band_eV": null}]}, "ground_state": {"method": "r²SCAN", "program": "our DFT code", "energy_above_hull_meV_per_atom": 18, "magnetic_order": "none"}, "notes_on_the_results": {"notes": ["VASP then ran HSE06 on two of the defect's structures and on the perfect cell, with the atoms held. Those are the states that were stable in r²SCAN or might become so, and the hybrid hasn't tested any other charge. The valence-band top is the perfect cell's highest level, moved by r²SCAN's step from its k-point to the true top, and the gap of 1.7 eV is HSE06's by our DFT code.", "A carrier is widely spread in the hybrid. In so small a cell its exchange with itself and the size correction then make its level too deep, so that isn't settled. In our tests such acceptors came out 0.15 to 0.35 eV deeper than measured.", "As the Fermi level rises through the gap, the defect's charge goes from 0 to −1. (0/−1) isn't settled, and came out 0.23 eV above the valence-band top and 1.45 eV below the conduction-band bottom. No positive state was found to be stable in the gap.", "Counting from the valence-band top, the study from r²SCAN's energies, in the same gap, has (0/−1) shallow, about 0.13 eV from the valence-band top by a hydrogen-like model.", "At a charge of −1, it has 4 Se at 2.32 to 2.44 Å, where Si had 4 Se at 2.24 to 2.34 Å. At a charge of 0, with one unpaired electron and 43% of the atoms' spin on four Se, it has 4 Se at 2.35 to 2.43 Å, where Si had 4 Se at 2.24 to 2.34 Å.", "At a charge of 0 a carrier has a wide orbital, which in so small a cell gains up to 0.11 eV too much by exchange with itself, so it may be bound that much less.", "The remaining notes are on the crystal's structure and ground state.", "An estimate puts this formula's other structure higher. It rests on a stored DFT result in our DFT code's r²SCAN+rVV10, shifted by a fit to the scale of our DFT code's r²SCAN. Only the shift depends on a structure that a learned potential relaxed."], "on_the_method": {"known_error": "Only two deep acceptors' levels were checked, which were 0.06 and 0.13 eV deeper than measured."}}, "run_times": {"this_property": ["Our DFT code, r²SCAN single point (24 atoms, 18 k-points): 22 s on 4 vCPUs (AMD EPYC).", "Our DFT code, HSE06 single point with band energies (24 atoms, 36 k-points, bands at 3 k-points): 8.3 min on 32 vCPUs (AMD EPYC).", "Our DFT code, r²SCAN single point with band energies (24 atoms, 36 k-points, bands at 4 k-points): 13 s on 16 vCPUs (AMD EPYC).", "Our DFT code, r²SCAN DFPT Γ-point phonons, permittivity and Born charges with their ground state (24 atoms, 48 k-points, further k-points of its own for the field's response): 8.9 min on 16 vCPUs (AMD EPYC).", "pydefect, finite-size charge corrections, 9 runs: 2 to 3 s each on 4 vCPUs, summing to 21 s.", "Its runs, timed or not, include those on the perfect crystal, and the semilocal search for the defect's structures."]}}